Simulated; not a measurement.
{"formula": "BaYAuTe2S", "space_group": "Cmcm", "property": "band gap under pressure", "method": {"name": "r²SCAN+rVV10, from cells of slightly less and more volume with the shape and atoms relaxed, at 0 K", "program": "dft", "known_error": "In our tests of r²SCAN on nine mostly stiff crystals without moments, the gap's dE/d ln V was on average 1.0 eV from the measured one and its dE/dP 7 meV per GPa, though a soft crystal's error per GPa can be many times that."}, "notes": ["The slopes leave out spin–orbit coupling, which can change them.", "The remaining notes are on the crystal's structure and ground state.", "Without spin–orbit coupling, a narrow gap in r²SCAN+rVV10 of a compound of Sb, Te, Hg or Tl can be too wide as well as too narrow."], "caution": "Some of these results are doubtful; see the notes after them.", "structure": {"cell": {"a": 4.35, "b": 14.744, "c": 10.708}, "sites": [["Ba", "4c", 0, 0.2715, 0.25], ["Y", "4a", 0, 0, 0], ["Au", "4c", 0, 0.5232, 0.25], ["Te", "8f", 0, 0.3561, 0.5544], ["S", "4c", 0, 0.9311, 0.25]], "relaxed_in": "r²SCAN+rVV10", "starting_structure": "a calculated one from the Open Quantum Materials Database"}, "values": {"gap_slope_with_pressure_meV_per_GPa": -52.0, "gap_slope_with_log_volume_eV": 2.61, "least_direct_gap_slope_with_log_volume_eV": 1.42, "hydrostatic_bulk_modulus_GPa": 50.1}, "ground_state": {"method": "r²SCAN+rVV10", "program": "dft", "energy_above_hull_meV_per_atom": 73, "band_gap_eV": 0.94, "band_gap_with_spin_orbit_eV": 0.87, "magnetic_order": "none"}, "notes_on_the_results": {"notes": ["With 2% less and more volume (steps of 0.02 in ln V), and the shape and atoms relaxed, the pressure changes by +1.05 and −0.96 GPa, which is a bulk modulus of 50.1 GPa. Each 1% of volume changes a by 0.33%, b by 0.41% and c by 0.26%.", "The r²SCAN+rVV10 gap changes by −53 meV when squeezed and by +52 meV when stretched, so dE/d ln V is 2.61 eV and dE/dP is −52.0 meV per GPa.", "The least direct gap changes by −31 meV when squeezed and by +26 meV when stretched, so its dE/d ln V is 1.42 eV and its dE/dP is −28.4 meV per GPa.", "Its elastic constants didn't settle whether the structure is mechanically stable, and these results are for it with its symmetry kept."]}, "run_times": {"this_property": ["r²SCAN+rVV10 relaxation in a fixed cell, 6 runs (12 atoms, 120 k-points): from 11 s (2 steps) to 21 s (5 steps) on 16 vCPUs (AMD EPYC), summing to 96 s.", "r²SCAN+rVV10 single point with band energies, 3 runs (12 atoms, 80 k-points, bands at 54 k-points): 12 to 26 s each on 16 vCPUs, summing to 52 s.", "Together these used 39 vCPU-minutes."]}}